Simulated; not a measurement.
{"material": "amorphous SiO₂/largely crystalline HfO₂ with an oxide layer of 75% Pr and 25% P", "family": "dipole layers between amorphous silica and largely crystalline hafnia", "design": {"dopant": "Pr", "codopant": "P", "share": 25}, "added_cations_1e14_per_cm2": {"P": 1.81, "Pr": 5.44}, "method": "Learned potentials made this structure. NEP89 quenched the two films, and PET-MAD relaxed them, and then, with every mass set to 25 u, melted the middle of the stack at 5000 K, held it at 3200 K for 4.5 ps, cooled it to 1400 K in 9 ps and then to 100 K, and relaxed it. r²SCAN in our DFT code at 500 eV (PAW, Γ point, dipole correction) then relaxed it for up to 12 steps, towards 0.12 eV/Å. Atoms tagged 0 stayed where the potentials put them, and those tagged 2 moved as one body. The undoped stacks' and crystalline oxides' values were calculated beforehand in our DFT code, with the same PAW files. A threshold shift is the vacuum step of a blank, which is the same stack with a layer of HfO₂, less this stack's. The learned potential is poor for open 4f shells, so it melted La in place of Pr, and only the DFT relaxation tells the two apart. There Pr is trivalent, with its 4f electrons held in the core, so their levels are left out of the gap. In trials with P alone, no chain of bonds joined the silica to the hafnia in 3 of 16 cells. The shift of such a cell is that of two separate faces with the oxide between them, and not of a bonded gate stack.", "check_against_measurements": "This method missed its check: for six elements, differences between mean shifts were 0.32 V off, where 0.25 was allowed and predicting no change gives 0.44. That supports a large change's direction, and not its size. The other quantities are unchecked. No measured shift was compared for P. No measured shift was compared for Pr.", "limits": "There is no silicon channel, gate metal or fixed charge, and the layer was put at the interface by hand. The potentials have no explicit long-range electrostatics. PET-MAD's energies favour large dipoles more than r²SCAN's do, so it probably exaggerates differences between layers. The slab's free faces can set its gap. The melt's height is fixed by an assumed volume for each oxide, which the added thickness mostly repeats.", "note": "This is one small glass. Its step scatters from glass to glass by 0.6 to 1.2 V, depending on the layer, so only the mean of many is a prediction. A state's shares are as our DFT code divides it among the atoms, and another division would give other shares.", "caution": "Some of these results are doubtful; see the notes after them.", "zero_of_the_shifts": "The blank only adds HfO₂ to HfO₂, which should shift nothing, yet its vacuum step lies 0.26 ± 0.05 V from that of the stack with no layer, for an unknown cause. So the zero of these shifts is unsure by about that much, and those from the blank were mostly more negative than the measured ones.", "threshold_shift_of_all_cells_V": {"mean": -0.484, "standard_error": 0.085, "cells": 127, "mean_from_the_stack_with_no_layer": -0.223}, "r2SCAN": {"vacuum_step_hafnia_less_silica_eV": -1.791, "slab_gap_eV": 4.046, "highest_filled_state_shares": {"Si": 0.04, "O": 0.95, "Hf": 0.0, "Pr": 0.01, "P": 0.0}, "lowest_empty_state_shares": {"Si": 0.0, "O": 0.4, "Hf": 0.6, "Pr": 0.0, "P": 0.0}, "threshold_shift_V": -0.126, "largest_force_left_eV_per_angstrom": 0.07, "dopants": {"P": {"effective_coordination_number": 3.92, "oxygen_bond_angstrom": 1.541, "share_of_its_oxygens_on_Si": 0.0, "share_of_its_oxygens_on_Hf": 0.5}, "Pr": {"effective_coordination_number": 6.14, "oxygen_bond_angstrom": 2.443, "share_of_its_oxygens_on_Si": 0.37, "share_of_its_oxygens_on_Hf": 0.53}}, "Si_O_Si_bridges": 43, "oxygens_on_one_Si": 10, "O_O_bonds": 0}, "structure_from_the_learned_potentials": {"cell_angstrom": [10.5, 10.5, 30.0], "elements": "Si Si O O Si O Si O O O O O Si O O O Si O O O O Si O O Si O O O O O Si O O O O O O Si O O Si O O O Si O O O O O O Si O Si O O O Si O Si Si O Si Si Si Si Si O Si O Si O O O O Hf O Hf O O Hf O O Hf Hf Hf O Hf Hf O Hf O O O O O O O O Hf Hf O O O Hf Hf O Hf O O O O O Hf O O Hf Hf O O O Hf O O O O O Hf O O O Hf Hf O O O O Hf Hf Hf O O O O O Pr O O O O Pr Pr O O O O O O P O O Pr O P Pr Pr", "tags": "1110110010101001010011110011100110001110111001110010000001111010000001102221222211111211211112222121222122122211211222111121112111222122112121211111111111111111111111", "positions_angstrom": [[9.388, 7.13, 12.587], [9.345, 1.997, 17.155], [5.75, 8.708, 12.4], [8.092, 8.083, 7.946], [0.257, 2.888, 9.296], [8.305, 8.233, 13.04], [3.524, 4.917, 7.972], [3.116, 3.634, 7.027], [1.898, 9.496, 10.59], [4.098, 6.416, 5.48], [3.21, 2.686, 11.098], [0.769, 2.7, 6.051], [1.115, 9.353, 12.036], [2.774, 8.664, 6.45], [2.64, 6.227, 7.613], [7.608, 1.598, 9.955], [5.498, 5.743, 6.112], [0.918, 4.185, 10.04], [1.29, 6.825, 5.524], [4.812, 10.078, 6.044], [4.216, 8.233, 10.312], [2.446, 4.11, 10.709], [10.002, 6.428, 13.893], [4.16, 0.268, 10.976], [6.309, 0.128, 6.238], [5.06, 5.32, 7.618], [4.148, 6.924, 12.705], [2.332, 4.871, 12.08], [3.429, 4.707, 9.558], [6.863, 2.955, 7.681], [2.055, 2.389, 7.007], [5.117, 2.075, 9.329], [0.245, 7.91, 11.998], [10.346, 6.828, 7.865], [1.585, 2.335, 8.565], [8.13, 5.674, 8.959], [0.629, 2.403, 13.317], [7.384, 1.531, 11.573], [5.859, 2.117, 11.824], [6.619, 6.899, 6.056], [10.248, 1.696, 12.17], [10.391, 1.936, 10.54], [6.206, 6.571, 10.843], [3.594, 10.123, 8.479], [2.75, 7.057, 6.219], [8.656, 2.166, 12.355], [8.586, 5.839, 11.868], [7.462, 0.008, 12.069], [6.418, 1.572, 5.479], [9.166, 7.465, 5.624], [2.193, 9.111, 13.233], [3.431, 10.082, 6.872], [10.021, 4.987, 6.114], [7.791, 7.989, 6.339], [2.642, 0.963, 6.509], [6.151, 4.342, 5.505], [6.517, 0.387, 7.823], [5.034, 7.519, 11.529], [8.773, 7.612, 10.278], [3.437, 9.644, 10.043], [4.554, 1.837, 10.828], [9.66, 3.036, 8.034], [7.753, 6.274, 10.534], [9.029, 7.041, 8.785], [10.364, 6.546, 6.254], [6.956, 3.012, 6.048], [6.589, 1.735, 8.708], [8.534, 3.008, 5.652], [9.867, 3.431, 6.459], [9.168, 2.315, 18.806], [7.109, 9.302, 13.04], [7.341, 9.453, 5.786], [5.939, 7.37, 24.515], [8.331, 9.119, 22.508], [3.131, 0.37, 24.463], [5.484, 0.265, 19.287], [5.61, 2.12, 22.704], [9.748, 0.366, 22.993], [5.938, 0.37, 24.515], [3.081, 9.121, 22.506], [0.213, 3.842, 19.321], [1.379, 9.103, 18.841], [9.416, 3.851, 20.88], [2.774, 2.122, 20.388], [0.2, 7.361, 19.028], [7.082, 9.119, 24.093], [4.143, 9.113, 19.031], [7.836, 2.226, 20.401], [4.497, 7.37, 22.988], [6.921, 4.032, 20.317], [2.715, 9.042, 20.43], [6.73, 9.168, 18.823], [9.454, 7.376, 20.817], [5.61, 5.619, 22.703], [3.081, 2.121, 22.506], [0.689, 0.367, 24.519], [3.081, 5.623, 22.506], [4.224, 0.538, 20.847], [8.379, 3.871, 24.467], [8.058, 5.657, 20.383], [1.834, 5.617, 24.093], [5.938, 3.871, 24.517], [0.359, 9.118, 22.705], [3.982, 6.056, 18.615], [7.084, 5.619, 24.094], [1.834, 2.118, 24.093], [1.273, 2.116, 18.95], [7.083, 2.119, 24.094], [0.689, 3.868, 24.521], [3.129, 3.87, 24.462], [4.19, 7.293, 20.881], [1.662, 7.268, 20.507], [8.33, 2.121, 22.509], [5.366, 7.513, 19.197], [1.398, 5.037, 15.328], [3.13, 7.37, 24.464], [9.746, 7.368, 22.994], [4.498, 3.871, 22.989], [9.485, 0.346, 20.763], [7.991, 1.651, 16.424], [6.471, 1.952, 18.875], [2.882, 5.536, 20.371], [0.358, 5.618, 22.707], [5.013, 2.351, 16.189], [6.951, 0.337, 20.744], [1.496, 5.384, 18.807], [0.358, 2.118, 22.708], [2.453, 5.897, 16.911], [4.106, 3.784, 20.484], [0.594, 6.94, 17.073], [0.69, 7.368, 24.518], [1.835, 9.116, 24.092], [9.746, 3.867, 22.994], [10.214, 0.612, 17.171], [8.38, 7.37, 24.468], [8.38, 0.368, 24.466], [1.722, 0.324, 20.66], [8.104, 9.102, 20.422], [4.498, 0.371, 22.99], [0.262, 0.243, 19.162], [5.609, 9.121, 22.703], [9.365, 9.043, 18.81], [8.33, 5.622, 22.508], [6.881, 7.362, 20.615], [0.066, 0.069, 12.274], [7.755, 9.854, 16.642], [5.672, 7.508, 16.873], [3.183, 0.64, 15.911], [6.846, 5.234, 16.178], [8.143, 7.336, 16.643], [1.785, 2.769, 15.314], [1.956, 6.496, 13.457], [3.185, 7.188, 15.551], [10.264, 3.277, 16.718], [5.355, 10.487, 17.014], [6.674, 9.613, 14.562], [3.905, 1.492, 18.296], [3.178, 4.061, 16.909], [4.342, 1.142, 16.781], [6.803, 6.072, 18.462], [9.436, 5.542, 18.863], [5.321, 3.853, 18.051], [1.615, 3.846, 20.792], [6.859, 6.545, 16.935], [9.62, 5.52, 15.928], [4.175, 8.92, 14.622]]}, "structure_after_r2SCAN": {"cell_angstrom": [10.5, 10.5, 30.0], "elements": "Si Si O O Si O Si O O O O O Si O O O Si O O O O Si O O Si O O O O O Si O O O O O O Si O O Si O O O Si O O O O O O Si O Si O O O Si O Si Si O Si Si Si Si Si O Si O Si O O O O Hf O Hf O O Hf O O Hf Hf Hf O Hf Hf O Hf O O O O O O O O Hf Hf O O O Hf Hf O Hf O O O O O Hf O O Hf Hf O O O Hf O O O O O Hf O O O Hf Hf O O O O Hf Hf Hf O O O O O Pr O O O O Pr Pr O O O O O O P O O Pr O P Pr Pr", "tags": "1110110010101001010011110011100110001110111001110010000001111010000001102221222211111211211112222121222122122211211222111121112111222122112121211111111111111111111111", "positions_angstrom": [[9.35, 7.041, 12.398], [9.276, 1.733, 16.734], [5.771, 8.563, 12.154], [8.092, 8.083, 7.946], [0.236, 2.832, 9.289], [8.318, 8.162, 12.925], [3.524, 4.917, 7.972], [3.116, 3.634, 7.027], [1.849, 9.443, 10.466], [4.098, 6.416, 5.48], [3.176, 2.526, 11.024], [0.769, 2.7, 6.051], [1.075, 9.232, 11.901], [2.774, 8.664, 6.45], [2.64, 6.227, 7.613], [7.621, 1.679, 9.932], [5.498, 5.743, 6.112], [0.883, 4.082, 10.121], [1.29, 6.825, 5.524], [4.812, 10.078, 6.044], [4.135, 8.116, 10.166], [2.449, 3.981, 10.707], [9.975, 6.328, 13.69], [4.156, 0.133, 10.968], [6.309, 0.128, 6.238], [5.06, 5.32, 7.618], [4.087, 6.886, 12.589], [2.438, 4.683, 12.104], [3.385, 4.648, 9.546], [6.863, 2.955, 7.681], [2.055, 2.389, 7.007], [5.109, 2.005, 9.325], [0.246, 7.768, 11.81], [10.346, 6.828, 7.865], [1.585, 2.335, 8.565], [8.13, 5.674, 8.959], [0.634, 2.252, 13.114], [7.36, 1.446, 11.521], [5.829, 1.971, 11.825], [6.619, 6.899, 6.056], [10.197, 1.528, 12.05], [10.322, 1.787, 10.434], [6.099, 6.407, 10.698], [3.594, 10.123, 8.479], [2.75, 7.057, 6.219], [8.631, 2.01, 12.35], [8.482, 5.728, 11.785], [7.466, -0.13, 11.796], [6.418, 1.572, 5.479], [9.166, 7.465, 5.624], [2.152, 8.975, 13.079], [3.431, 10.082, 6.872], [10.021, 4.987, 6.114], [7.791, 7.989, 6.339], [2.642, 0.963, 6.509], [6.151, 4.342, 5.505], [6.517, 0.387, 7.823], [4.961, 7.393, 11.368], [8.699, 7.58, 10.295], [3.406, 9.566, 9.993], [4.539, 1.708, 10.808], [9.66, 3.036, 8.034], [7.669, 6.201, 10.47], [9.029, 7.041, 8.785], [10.364, 6.546, 6.254], [6.956, 3.012, 6.048], [6.589, 1.735, 8.708], [8.534, 3.008, 5.652], [9.867, 3.431, 6.459], [9.084, 1.974, 18.398], [7.099, 9.195, 12.797], [7.341, 9.453, 5.786], [5.783, 7.088, 24.068], [8.175, 8.837, 22.061], [2.975, 0.087, 24.016], [5.371, 0.0, 18.854], [5.454, 1.838, 22.257], [9.592, 0.084, 22.546], [5.782, 0.088, 24.069], [2.926, 8.839, 22.059], [0.099, 3.563, 18.87], [1.264, 8.857, 18.419], [9.283, 3.573, 20.429], [2.657, 1.855, 19.94], [0.087, 7.121, 18.606], [6.926, 8.837, 23.646], [4.032, 8.841, 18.584], [7.715, 1.943, 19.959], [4.341, 7.088, 22.542], [6.803, 3.765, 19.844], [2.602, 8.789, 19.978], [6.621, 8.904, 18.386], [9.318, 7.097, 20.375], [5.454, 5.337, 22.256], [2.925, 1.839, 22.059], [0.533, 0.084, 24.072], [2.925, 5.341, 22.06], [4.08, 0.245, 20.401], [8.223, 3.589, 24.02], [7.941, 5.379, 19.922], [1.678, 5.335, 23.647], [5.782, 3.589, 24.07], [0.203, 8.836, 22.259], [3.902, 5.774, 18.22], [6.928, 5.337, 23.647], [1.678, 1.835, 23.646], [1.19, 1.842, 18.491], [6.927, 1.837, 23.647], [0.533, 3.586, 24.074], [2.974, 3.587, 24.015], [4.068, 7.032, 20.441], [1.551, 7.003, 20.062], [8.175, 1.839, 22.062], [5.253, 7.244, 18.759], [1.318, 4.813, 15.033], [2.975, 7.088, 24.018], [9.59, 7.085, 22.547], [4.342, 3.589, 22.542], [9.346, 0.071, 20.342], [7.937, 1.446, 15.972], [6.392, 1.668, 18.438], [2.762, 5.257, 19.938], [0.203, 5.336, 22.26], [5.02, 2.128, 15.78], [6.809, 0.054, 20.323], [1.382, 5.102, 18.394], [0.202, 1.836, 22.262], [2.372, 5.657, 16.553], [3.991, 3.512, 20.067], [0.503, 6.721, 16.7], [0.534, 7.085, 24.071], [1.679, 8.834, 23.646], [9.591, 3.585, 22.548], [10.127, 0.338, 16.728], [8.224, 7.088, 24.021], [8.224, 0.086, 24.019], [1.584, 0.07, 20.237], [7.974, 8.83, 19.983], [4.342, 0.089, 22.544], [0.143, -0.008, 18.746], [5.453, 8.838, 22.256], [9.248, 8.805, 18.38], [8.175, 5.34, 22.062], [6.754, 7.082, 20.174], [-0.016, -0.099, 12.166], [7.716, 9.624, 16.291], [5.595, 7.256, 16.397], [3.18, 0.442, 15.46], [6.826, 4.998, 15.72], [8.076, 7.109, 16.236], [1.761, 2.538, 15.063], [1.861, 6.408, 13.299], [3.08, 7.001, 15.293], [10.214, 3.041, 16.424], [5.288, 10.238, 16.598], [6.6, 9.539, 14.284], [3.841, 1.267, 17.851], [3.169, 3.828, 16.553], [4.327, 0.932, 16.351], [6.695, 5.815, 18.001], [9.317, 5.258, 18.397], [5.262, 3.622, 17.628], [1.485, 3.56, 20.354], [6.79, 6.307, 16.477], [9.538, 5.253, 15.611], [4.189, 8.73, 14.351]]}, "notes_on_the_results": {"known_limit": "Where our DFT code holds a lanthanide's 4f shell in the core, it uses pslibrary's PAW files with an added f projector. That projector was set by agreement with VASP, so a repeat in VASP isn't wholly independent. "}, "run_times": ["melt and quench of 2 cells with the learned potential PET-MAD, 64 runs (166 atoms): 2,110 to 5,185 s each on 4 vCPUs (AMD EPYC, Intel Xeon).", "r²SCAN relaxation in our DFT code, 127 runs (166 atoms): 153 to 1,042 s each on 16 vCPUs (AMD EPYC, Intel Xeon).", "HSE06 single point in our DFT code, 4 runs (166 atoms): 473 to 722 s each on 16 vCPUs (AMD EPYC)."]}